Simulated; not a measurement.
{"formula": "Sr4Ir2Zn3", "space_group": "C2/m", "property": "relaxed structure and formation energy", "method": {"name": "r²SCAN", "program": "our DFT code", "known_error": "On alloys and other crystals with few anions or none in our tests, it missed measured formation enthalpies by 0.05 eV per atom and volumes by 1.5% on average. Its competing phases and elements may have used any of our builds. Put on one zero, their energies agreed within 0.13 meV per atom in nine of ten, but about one magnetic run in fifty ended in another state."}, "notes": ["A learned potential took the relaxation's first steps, and DFT finished it. No distortion of lower symmetry was looked for, except any that an order of spins or orbitals brings, so the crystal may be unstable against one.", "The values with spin–orbit coupling rest on a further run, with no atom moved. All the others leave it out. In our tests on six compounds, our DFT code and VASP differed by 0.01 eV per atom on average in the coupling's effect on the formation energy.", "The hull is built from a list of measured and predicted phases of these elements, in the same method. Most of those were relaxed by a learned potential and then loosely by DFT, which in a few left the potential's cell as it was.", "In our tests the cohesive energies of 22 transition metals missed by 0.4 eV per atom on average, and a compound carries its elements' errors in proportion.", "The states at the Fermi level are averaged over about 0.1 eV.", "A label such as Sr1 counts that element's sites, in the structure's order.", "The formation energy is relative to fcc Sr (ferromagnetic in r²SCAN, unlike the real metal; the moments lower that metal by about 8 meV per Sr atom), fcc Ir and hcp Zn.", "Our list of phases has no other structure of this formula, so none was compared."], "values": {"formation_energy_eV_per_atom": -0.291, "energy_above_hull_meV_per_atom": 54, "cohesive_energy_eV_per_atom": 3.16, "band_gap_eV": 0.0, "states_at_fermi_level_per_eV_per_atom": 0.52, "unenhanced_sommerfeld_coefficient_mJ_per_K2_per_mol_of_atoms": 1.23, "density_g_per_cm3": 6.4, "volume_Å3_per_atom": 26.83, "magnetic_order": "none", "formation_energy_with_spin_orbit_eV_per_atom": -0.278, "band_gap_with_spin_orbit_eV": 0.0, "states_at_fermi_level_with_spin_orbit_per_eV_per_atom": 0.52, "dimensions_of_bonding": 3, "is_polar": false, "nearest_neighbours_Å": {"Ir–Zn": 2.52, "Sr–Ir": 2.94}, "neighbours": {"Sr1": "3 Ir (2 at 3.17 and 1 at 3.42 Å), 4 Zn (1 at 3.21, 2 at 3.42 and 1 at 3.59 Å) and 5 Sr (2 at 3.69, 1 at 3.83 and 2 at 3.91 Å)", "Sr2": "2 Ir at 2.94 and 3.24 Å, 6 Zn (4 at 3.34 and 2 at 3.56 Å) and 4 Sr (1 at 3.58, 1 at 3.83 and 2 at 3.91 Å)", "Ir": "4 Zn (2 at 2.52 and 2 at 2.64 Å), 5 Sr at 2.94 to 3.42 Å and 1 Ir at 3.28 Å", "Zn1": "4 Ir at 2.64 Å, 2 Zn at 2.75 Å and 6 Sr (4 at 3.34 and 2 at 3.59 Å)", "Zn2": "2 Ir at 2.52 Å, 1 Zn at 2.75 Å and 7 Sr at 3.21 to 3.56 Å"}, "lowest_mixture_of_other_formulas": [{"formula": "Sr2IrZn", "space_group": "R3m", "share_of_atoms": 0.593, "formation_energy_eV_per_atom": -0.349, "structure_is_from": "OQMD"}, {"formula": "Sr3IrZn2", "space_group": "Pnma", "share_of_atoms": 0.222, "formation_energy_eV_per_atom": -0.308, "structure_is_from": "Alexandria"}, {"formula": "SrIrZn3", "space_group": "P4/nmm", "share_of_atoms": 0.185, "formation_energy_eV_per_atom": -0.379, "structure_is_from": "OQMD"}], "energy_above_that_mixture_meV_per_atom": 54}, "structure": {"cell": {"a": 16.437, "b": 4.127, "c": 7.544, "beta": 109.28}, "sites": [["Sr", "4i", 0.2313, 0, 0.1857], ["Sr", "4i", 0.4279, 0, 0.6337], ["Ir", "4i", 0.4096, 0, 0.0479], ["Zn", "2a", 0, 0, 0], ["Zn", "4i", 0.097, 0, 0.7654]], "relaxed_in": "r²SCAN", "before_relaxation": {"source": "a calculated one from the Alexandria database", "space_group": "C2/m", "cell": {"a": 16.552, "b": 4.172, "c": 7.565, "beta": 109.19}, "sites": [["Sr", "4i", 0.2312, 0, 0.1855], ["Sr", "4i", 0.4287, 0, 0.638], ["Ir", "4i", 0.4067, 0, 0.0467], ["Zn", "2a", 0, 0, 0], ["Zn", "4i", 0.0974, 0, 0.7592]]}}, "notes_on_the_results": {"notes": ["No lower state came from starting with parallel spins."]}, "run_times": {"relaxation_and_ground_state": ["The learned potential PET-MAD, first guess at the structure, which DFT may not use (9 atoms): 13 s on 4 vCPUs (AMD EPYC).", "Our DFT code, r²SCAN single point, 2 runs (9 atoms): 19 s (160 k-points, light settings) and 23 s (36 k-points, spin-polarised) on 4 vCPUs (AMD EPYC).", "Our DFT code, r²SCAN single point, 3 runs (9 atoms): from 11 s (160 k-points, spin-polarised, light settings) to 12 s (432 k-points) on 16 vCPUs (AMD EPYC), summing to 34 s.", "Our DFT code, r²SCAN relaxation (9 atoms, 160 k-points, 5 steps): 17 s on 16 vCPUs (AMD EPYC).", "Our DFT code, r²SCAN single point with band energies (9 atoms, 200 k-points, bands at 282 k-points): 14 s on 16 vCPUs (AMD EPYC).", "Our DFT code, r²SCAN single point with density of states (9 atoms, 80 k-points, 640-point k-mesh for the density of states): 11 s on 16 vCPUs (AMD EPYC).", "Our DFT code, r²SCAN+SOC single point with density of states (9 atoms, 80 k-points, 640-point k-mesh for the density of states): 28 s on 16 vCPUs (AMD EPYC).", "Together these used 31 vCPU-minutes."]}}